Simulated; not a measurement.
{"formula": "Sc4Sn3", "space_group": "I-43d", "property": "plasma frequency and Fermi velocity", "method": {"name": "r²SCAN", "program": "The DFT code and BoltzTraP2 26.3.1", "known_error": "In our tests on 28 metals, its plasma frequencies missed the measured ones by 13% in the median and were mostly too high, most of all in the magnets Fe and FeSn, at 1.7 and 2.6 times the measured."}, "notes": ["BoltzTraP2 interpolated the bands from 165 irreducible k-points. The sums over the Fermi surface are at 300 K, without spin–orbit coupling. The plasma frequency is Drude's, unscreened. All electrons are taken to have one mean free path λ, which isn't calculated. Correlations that make electrons heavier are left out."], "caution": "Some of these results are doubtful; see the notes after them.", "values": {"plasma_frequency_eV": 0.7, "rms_fermi_velocity_1e5_m_per_s": 1.74, "resistivity_times_mean_free_path_1e-16_ohm_m2": 223}, "structure": {"cell": {"a": 8.749}, "sites": [["Sc", "16c", 0.0735, 0.0735, 0.0735], ["Sn", "12a", 0.375, 0, 0.25]], "relaxed_in": "r²SCAN", "starting_structure": "a calculated one from the Alexandria database"}, "ground_state": {"method": "r²SCAN", "program": "dft", "energy_above_hull_meV_per_atom": 13, "magnetic_order": "none"}, "notes_on_the_results": {"notes": ["On their own k-mesh, these sums have 0.15 states per eV and atom at the Fermi level.", "In this method it has few carriers, whose number rests on a slight overlap of the bands, so these figures are only rough.", "The remaining notes are on the crystal's structure and ground state.", "The ground state's bands, in r²SCAN, touch or overlap only slightly, and that functional can close a real gap."]}, "run_times": {"this_property": ["r²SCAN single point with band energies (14 atoms, 6×6×6 k-mesh, bands at 16 k-points): 23 s on 4 vCPUs (AMD EPYC).", "r²SCAN single point with band energies, 6 runs (14 atoms, 6×6×6 k-mesh): from 13 s (bands at 35 k-points) to 42 s (bands at 320 k-points) on 16 vCPUs (AMD EPYC), summing to 2.6 min.", "BoltzTraP2, band interpolation and Boltzmann transport, 4 runs (14 atoms, 9 bands): from 3 s (16 irreducible k-points) to 4 s (72 irreducible k-points) on 4 vCPUs (Intel Xeon), summing to 13 s.", "Together these used 45 vCPU-minutes."]}}